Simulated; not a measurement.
{"formula": "C9H9F3N4O4", "space_group": "P-1", "property": "relaxed structure and formation energy", "method": {"name": "r²SCAN+rVV10", "program": "dft", "known_error": "On molecular and organic crystals with hydrogen in our tests, none with a Hubbard U, it put 14 formation energies 0.1 eV per atom below their measured enthalpies, and made volumes 5% too small, on average. Its competing phases and elements may have used any of our builds. Put on one zero, their energies agreed within 0.13 meV per atom in nine of ten, but about one magnetic run in fifty ended in another state."}, "notes": ["The hull is built from a list of measured and predicted phases of these elements, in the same method. Most of those were relaxed by a learned potential and then loosely by DFT, which in a few left the potential's cell as it was.", "The formation energy leaves out zero-point energy, which matters with so much hydrogen, and in our tests those of compounds rich in N–H bonds lay 0.06 to 0.19 eV per atom below their measured enthalpies.", "The cohesive energy is relative to free atoms, and not to free molecules.", "An organic compound can lie far above the hull and still keep, since its bonds change only over high barriers.", "The groups are judged by their atoms' distances, and leave out bonds to metals.", "A label such as C1 counts that element's sites, in the structure's order.", "The formation energy is relative to graphite, H₂ molecules, O₂ molecules, N₂ molecules and F₂ molecules.", "Our list of phases has no other structure of this formula, so none was compared.", "In a crystal of molecules, the gap in r²SCAN+rVV10 was typically 35 to 45% narrower than by G₀W₀ in our tests."], "caution": "Some of these results are doubtful; see the notes after them.", "values": {"formation_energy_eV_per_atom": -0.611, "energy_above_hull_meV_per_atom": 207, "cohesive_energy_eV_per_atom": 4.87, "band_gap_eV": 3.51, "gap_is_direct": false, "least_direct_gap_eV": 3.63, "density_g_per_cm3": 1.83, "volume_Å3_per_atom": 9.23, "magnetic_order": "none", "covalent_groups_of_non_metals_per_formula_unit": {"C7H8N4O2": 1, "C2HF3O2": 1}, "dimensions_of_bonding": 0, "is_polar": false, "nearest_neighbours_Å": {"H–N": 1.03, "H–O": 1.04, "C–H": 1.08, "C–O": 1.21, "C–F": 1.33, "C–N": 1.33}, "neighbours": {"C1": "1 H at 1.08 Å and 2 N at 1.33 and 1.34 Å (N–C–N 112°)", "C2 and C5": "3 H at 1.08 to 1.09 Å and 1 N at 1.45 to 1.46 Å", "C3": "3 F (1 at 1.33, 1 at 1.34 and 1 at 1.35 Å) and 1 C at 1.55 Å", "C4": "2 N at 1.35 and 1.36 Å and 1 C at 1.38 Å", "C6": "1 O at 1.24 Å, 1 N at 1.39 Å and 1 C at 1.42 Å", "C7": "1 O at 1.23 Å and 2 N at 1.38 and 1.39 Å", "C8": "1 N at 1.38 Å and 2 C at 1.38 and 1.42 Å", "C9": "2 O at 1.21 and 1.30 Å (128° apart) and 1 C at 1.55 Å", "H1": "1 N at 1.03 Å, facing 1 O at 1.86 Å (N–H···O 172°)", "H2, H3, H4, H5, H7, H8 and H9": "1 C at 1.08 to 1.09 Å", "H6": "1 O at 1.04 Å, facing 1 N at 1.56 Å (O–H···N 179°)", "O1, O2 and O4": "1 C at 1.21 to 1.24 Å", "O3": "1 H at 1.04 Å and 1 C at 1.30 Å", "N1": "2 C at 1.34 and 1.35 Å (105° apart)", "N2 and N4": "3 C at 1.33 to 1.46 Å", "N3": "1 H at 1.03 Å and 2 C at 1.39 Å (C–N–C 129°)", "F1, F2 and F3": "1 C at 1.33 to 1.35 Å"}, "lowest_mixture_of_other_formulas": [{"formula": "NH4HF2", "space_group": "Pmna", "share_of_atoms": 0.414, "formation_energy_eV_per_atom": -1.183, "structure_is_from": "the Materials Project"}, {"formula": "C", "share_of_atoms": 0.215}, {"formula": "C3H3O3N3", "space_group": "C2/c", "share_of_atoms": 0.207, "formation_energy_eV_per_atom": -0.711, "structure_is_from": "the Materials Project"}, {"formula": "CO2", "space_group": "Pa-3", "share_of_atoms": 0.129, "formation_energy_eV_per_atom": -1.384, "structure_is_from": "the Materials Project"}, {"formula": "N2", "space_group": "P4_2/mnm", "share_of_atoms": 0.035, "formation_energy_eV_per_atom": -0.047, "structure_is_from": "the Materials Project"}], "energy_above_that_mixture_meV_per_atom": 207}, "structure": {"cell": {"a": 5.11, "b": 8.472, "c": 12.784, "alpha": 91.49, "beta": 95.8, "gamma": 103.24}, "sites": [["C", "2i", -0.0124, 0.1702, 0.2897], ["C", "2i", 0.2002, 0.6663, 0.2148], ["C", "2i", 0.1855, 0.2377, 0.0215], ["C", "2i", 0.2392, 0.4105, 0.2972], ["C", "2i", 0.2564, 0.0257, 0.41], ["C", "2i", 0.3733, 0.6136, 0.5793], ["C", "2i", 0.4125, 0.3537, 0.6614], ["C", "2i", 0.371, 0.3195, 0.3632], ["C", "2i", 0.4164, 0.2201, 0.1054], ["H", "2i", 0.0993, 0.3932, 0.5588], ["H", "2i", 0.0644, 0.5846, 0.1558], ["H", "2i", 0.0855, 0.7313, 0.2605], ["H", "2i", 0.1765, 0.9345, 0.732], ["H", "2i", 0.075, 0.9285, 0.3968], ["H", "2i", 0.2344, 0.6601, 0.8294], ["H", "2i", 0.3072, 0.0577, 0.4936], ["H", "2i", 0.3464, 0.7538, 0.1769], ["H", "2i", 0.423, -0.0119, 0.3776], ["O", "2i", 0.2383, 0.6819, 0.5175], ["O", "2i", 0.3139, 0.2084, 0.6667], ["O", "2i", 0.3945, 0.646, 0.8828], ["O", "2i", 0.4096, 0.0948, 0.1493], ["N", "2i", 0.0015, 0.3175, 0.2515], ["N", "2i", 0.2027, 0.1662, 0.357], ["N", "2i", 0.2823, 0.4505, 0.5993], ["N", "2i", 0.3442, 0.5705, 0.2828], ["F", "2i", -0.0494, 0.1396, 0.0375], ["F", "2i", 0.1519, 0.3899, 0.0215], ["F", "2i", 0.2445, 0.2, 0.925]], "relaxed_in": "r²SCAN+rVV10", "before_relaxation": {"source": "a measured one from the Crystallography Open Database", "space_group": "P-1", "cell": {"a": 5.093, "b": 8.335, "c": 14.897, "alpha": 90.16, "beta": 95.59, "gamma": 99.73}, "sites": [["C", "2i", 0.0225, 0.2274, 0.2964], ["C", "2i", 0.2399, 0.6967, 0.2208], ["C", "2i", 0.2619, 0.238, 0.0376], ["C", "2i", 0.2723, 0.4483, 0.3047], ["C", "2i", 0.2938, 0.0717, 0.4163], ["C", "2i", 0.3577, 0.6015, 0.5687], ["C", "2i", 0.3864, 0.3343, 0.655], ["C", "2i", 0.3984, 0.3486, 0.3721], ["C", "2i", 0.4367, 0.2212, 0.1166], ["H", "2i", 0.1319, 0.399, 0.5579], ["H", "2i", 0.1325, 0.6137, 0.1794], ["H", "2i", 0.141, 0.7523, 0.2454], ["H", "2i", 0.145, 0.8647, 0.7269], ["H", "2i", 0.1546, 0.9615, 0.4048], ["H", "2i", 0.2905, 0.6403, 0.8159], ["H", "2i", 0.3429, 0.1098, 0.4815], ["H", "2i", 0.3555, 0.7615, 0.1838], ["H", "2i", 0.4437, 0.0532, 0.3985], ["O", "2i", 0.2307, 0.6738, 0.5116], ["O", "2i", 0.2825, 0.2021, 0.6647], ["O", "2i", 0.3985, 0.6266, 0.866], ["O", "2i", 0.497, 0.1192, 0.1764], ["N", "2i", 0.0488, 0.3766, 0.2589], ["N", "2i", 0.2303, 0.2072, 0.3627], ["N", "2i", 0.2767, 0.4394, 0.5904], ["N", "2i", 0.3716, 0.6074, 0.288], ["F", "2i", 0.0464, 0.1469, 0.0525], ["F", "2i", 0.1771, 0.3825, 0.0265], ["F", "2i", 0.3918, 0.2091, 0.9671]]}}, "measured": ["The calculation began from the structure of COD 1505484 (Karki et al., Organic letters, 2007, doi:10.1021/ol071329t)."], "notes_on_the_results": {"notes": ["DFT reaches this structure both by itself and after a learned potential has taken the relaxation's first steps. No distortion of lower symmetry was looked for, except any that an order of spins or orbitals brings, so the crystal may be unstable against one.", "The crystal's relaxation moved far from the starting structure.", "Its volume ends 14% smaller and its cell's c ends 14% shorter than in the measured structure from which it began. The calculation leaves out thermal and zero-point expansion.", "The strongest bonds, judged by their lengths, form separate C₇H₈O₂N₄ and C₂HO₂F₃ groups, and the shortest contact between those is H–N at 1.56 Å. Between atoms other than H it is O–N at 2.60 Å.", "No moments survive from a start with parallel spins.", "The band gap is indirect, from Γ to a point near k = (−0.45, 0.21, 0.08). The least direct gap lies at a point near k = (−0.4, 0.04, 0.08). Here k is in the reciprocal axes of the conventional cell."]}, "run_times": {"relaxation_and_ground_state": ["The learned potential PET-MAD, first guess at the structure, which DFT may not use (58 atoms): 2.7 min on 4 vCPUs (AMD EPYC).", "r²SCAN+rVV10 single point, 2 runs (58 atoms, spin-polarised): 28 s (18 k-points) and 30 s (16 k-points) on 16 vCPUs (Intel Xeon).", "r²SCAN+rVV10 relaxation, 6 runs (58 atoms): from 10 s (24 k-points, 2 steps) to 1.9 min (24 k-points, 14 steps) on 16 vCPUs, summing to 4.8 min.", "r²SCAN+rVV10 single point with band energies, 2 runs (58 atoms, 24 k-points): 20 s (bands at 69 k-points) and 50 s (bands at 81 k-points) on 16 vCPUs.", "Together these used 2.0 vCPU-hours."]}}